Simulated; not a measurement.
{"step": "IrCl3* + B* → IrCl2* + BCl*", "face": "Ir(111)", "about": "Part of a network of reactions for the thermal atomic layer deposition of Ir on itself. The slab was cut from the crystal at rev-vdW-DF2's lattice (a = 3.859 Å), and is 11.1 Å thick, with its lowest 67% of atoms held. In rev-vdW-DF2's tests of this slab with Cl, CO and an adatom, a finer k-mesh than the energies' moved an energy of adsorption by up to 0.02 eV (1.0%), a wider cell (where the site was the same) by 0.05 eV (2.3%), and more held layers by 0.06 eV (2.9%), where the percentages are of those energies' mean size.", "method": "Plane-wave PAW DFT in our DFT code. rev-vdW-DF2 made the structures and vibrations, from starts that learned potentials proposed, and r²SCAN+rVV10, optB88-vdW and RPBE are single points on those structures. optB88-vdW is close kin to rev-vdW-DF2, so their agreement shows little, and RPBE has no dispersion, so it binds large fragments too weakly. A star marks what is adsorbed. Each fragment is alone in its cell on a clean face, where a film that grows is crowded and rough. Energies are electronic, with no zero-point energy unless they say so. The slab is Ir96, with its lowest 64 atoms held, in a cell of 1.03 nm² by 30 Å, with a dipole correction. Its k-mesh is 2×2 shifted for structures and 3×3 shifted for energies, which are extrapolated from a Gaussian smearing of 0.2 eV. Each energy had a search for lower electronic states. rev-vdW-DF2's also tested for a magnet, and the other methods have spin only where it found one. Wavenumbers are with the slab held still, so by the reduced mass the stretch of a bond to one of its atoms is too low, by up to about half where that atom is much the lighter. Reactants and products are each at their lowest found, and apart, from runs that aren't among those timed here. For a metal complex that any cycle doses, a whole silane, H2, O2, O3 and N2O, that is only among the forms in which it lands from the gas. Atoms count as bonded within 1.22 times the sum of their covalent radii plus 0.1 Å, and hollows of different stacking aren't told apart.", "search": "The learned potential PET-MAD began 18 scans and 40 guesses with the bonds half made, and refined the lowest, which it also tried at 24 other places. Another learned potential climbed from 32 copies of the lowest tops. DFT tried 2 of the lowest paths, and a lower one may exist. Moves between sites and conformers are taken to be faster than the step. One calculator jumped between all these structures, which is the likely cause of any warning on its trajectory's energy.", "known_errors": ["Against 15 barriers of small molecules on Ru, Rh, Ir and NiAl, derived from measurements (three are those of functionals that match molecular beams, one of them RPBE), the mean absolute error was 0.41 eV (46% of the mean size) in rev-vdW-DF2, 0.50 (55%) in r²SCAN+rVV10, 0.35 (39%) in optB88-vdW and 0.16 (18%) in RPBE. On average rev-vdW-DF2 put the 7 from the gas 0.56 eV (77%) too low, the 5 splittings on the surface 0.29 eV (31%) too low and the 3 recombinations 0.28 eV (22%) too high. In rev-vdW-DF2, 29 differences between them of over 0.2 eV (0.87 on average) were 58% off, and 86% had the right sign. So rev-vdW-DF2 missed our pass mark (0.2 eV and 25%, with differences under 50% off and 85% right in sign). RPBE met it. Trends between faces are barely tested. No measured case had a halogen, a precursor or a large ligand, or was on Mo or a silicide.", "In all 26 whole reactions that were checked against tabulated enthalpies (of metal halides, carbonyls and RuO₄), all four methods put the way from the gaseous precursor to the film too far uphill, by a mean 1.6 to 1.9 eV a molecule (47% to 57% of the mean size). Their spread doesn't show this error, and how it's shared among the steps is unknown.", "A random 162 steps were searched again on PET-MAD alone, about three times as hard and from another seed. In rev-vdW-DF2 its top was over 0.1 eV lower (about 14% of a typical barrier) in 24, and that much higher in 11. Only 10 of the lower ones were converged saddles that lead to the products, and those were at most 0.5 eV lower.", "As a test of the program alone, VASP made r²SCAN+rVV10 single points on the same structures for 1099 steps of smaller fragments without spin. Its barriers differed from our DFT code's by a mean 0.004 eV (0.6% of their mean size), and by at most 0.03."], "outcome": "The top is a saddle that was converged on DFT's forces, with a negative curvature along its mode. DFT relaxations from its two sides gave the structures before and after it. Those could stop at 0.05 eV/Å, so either may be a shelf and no true minimum.", "top_above_the_reactants_eV": {"r²SCAN+rVV10": 0.75, "optB88-vdW": 0.59, "RPBE": 0.76}, "reaction_energy_eV": {"rev-vdW-DF2": -0.92, "r²SCAN+rVV10": -0.8, "optB88-vdW": -0.96, "RPBE": -1.22, "range": "0.42 eV, 43% of their mean size (0.16 eV without RPBE)", "signs": "agree"}, "rates": {"about": "By transition-state theory, at kT/h over the highest in free energy of the top and the two sides, with no tunnelling, diffusion or count of equivalent paths. Where two fragments meet, a constant is per site, and is to be multiplied by both coverages. The adsorbate's atoms vibrate harmonically on a rigid slab, with imaginary modes and those under 50 cm⁻¹ raised to that, which understates the entropy of what is loosely bound.", "°C": [200, 300, 400], "forward": {"rev-vdW-DF2_zero_point_change_to_the_top_eV": -0.03, "rev-vdW-DF2_prefactor_over_the_top_at_300_°C_per_s": "5.8e+12", "log10_rate_constant_per_s": {"rev-vdW-DF2": [6.5, 7.6, 8.4], "r²SCAN+rVV10": [5.1, 6.5, 7.4], "optB88-vdW": [6.8, 7.8, 8.6], "RPBE": [4.9, 6.3, 7.3], "range": [1.9, 1.5, 1.3], "range_without_RPBE": [1.7, 1.3, 1.2]}}, "backward": {"rev-vdW-DF2_zero_point_change_to_the_top_eV": -0.01, "rev-vdW-DF2_prefactor_over_the_top_at_300_°C_per_s": "4.5e+11", "log10_rate_constant_per_s": {"rev-vdW-DF2": [-4.7, -1.8, 0.2], "r²SCAN+rVV10": [-4.7, -1.8, 0.2], "optB88-vdW": [-4.8, -1.9, 0.1], "RPBE": [-9.3, -5.7, -3.1], "range": [4.6, 3.9, 3.3], "range_without_RPBE": [0.1, 0.1, 0.1]}}}, "in_rev-vdW-DF2": {"apart": {"IrCl3*": "Ir to 2 Ir; Cl to 1 Ir (×2)", "B*": "B to 3 Ir", "IrCl2*": "Ir to 3 Ir; Cl to 1 Ir", "BCl*": "B to 3 Ir"}, "along_the_path": {"before": {"eV_against_the_top_on_the_structures_mesh": -0.53, "parting_Ir1–Cl2_Å": 2.27, "forming_Cl2–B5_Å": 5.49, "bonded": "Ir to 2 Ir; Cl to 1 Ir (×2); B to 3 Ir"}, "top": {"eV_against_the_top_on_the_structures_mesh": 0.0, "parting_Ir1–Cl2_Å": 2.4, "forming_Cl2–B5_Å": 2.67, "bonded": "Ir to 3 Ir; Cl to 1 Ir (×2); B to 3 Ir"}, "after": {"eV_against_the_top_on_the_structures_mesh": -1.32, "parting_Ir1–Cl2_Å": 4.41, "forming_Cl2–B5_Å": 1.75, "bonded": "Ir to 3 Ir; Cl to 1 Ir (×2); B to 3 Ir"}}, "at_the_top": {"bonds_to_the_slab_Å": {"Ir1–Ir(s)": [2.46, 2.69, 2.87], "Cl3–Ir(s)": [2.44], "Cl4–Ir(s)": [2.43], "B5–Ir(s)": [2.01, 2.03, 2.1]}, "own_bonds_Å": {"Ir1–Cl2": 2.4, "Ir1–Cl3": 2.31, "Ir1–Cl4": 2.34}, "bader_charge_e": -0.09, "bader_charges_e": {"Ir1": 0.5, "Cl2": -0.4, "Cl3": -0.3, "Cl4": -0.32, "B5": 0.43}, "work_function_eV": {"clean": 5.75, "with_it": 5.88}, "d_band_centre_of_the_bonded_atoms_when_clean_eV": -2.13, "largest_move_of_a_slab_atom_Å": 0.12, "wavenumbers_cm-1": "96i 48 55 72 115 119 138 182 204 232 282 285 322 489 584", "structure_Å": "Ir1 0.00 0.00 2.14; Cl2 -2.07 -0.39 3.30; Cl3 0.01 2.29 2.43; Cl4 0.52 -2.25 2.51; B5 -3.63 -1.11 1.27; Ir(s) 1.71 0.38 0.11; Ir(s) 0.33 -1.99 0.10; Ir(s) -1.08 0.43 -0.04; Ir(s) 0.31 2.79 0.06; Ir(s) -5.16 -1.97 0.11; Ir(s) -2.34 -2.03 0.03; Ir(s) -3.80 0.50 0.04"}}, "notes_on_the_results": {"doubts": ["IrCl2* is 0.15 eV higher in rev-vdW-DF2 in the lowest pose found with no bond past the usual limit."]}, "run_times": ["a search for a fragment's poses with the learned potential PET-MAD (100 atoms): 907 s on 16 vCPUs (AMD EPYC).", "a search for a step's saddles with the learned potential PET-MAD (101 atoms): 1,780 s on 16 vCPUs (AMD EPYC).", "rev-vdW-DF2 search for a saddle and its ends in our DFT code, with the learned potential PET-MAD choosing the steps (101 atoms): 1,329 s on 16 vCPUs (AMD EPYC).", "rev-vdW-DF2 relaxation of a slab in our DFT code (96 atoms): 58 s on 16 vCPUs (AMD EPYC).", "rev-vdW-DF2 single point on a slab in our DFT code, with a search for lower electronic states, 3 runs (96 to 101 atoms): 37 to 1,162 s each on 16 vCPUs (AMD EPYC, Intel Xeon).", "r²SCAN+rVV10 single point on a slab in our DFT code, with a search for lower electronic states, 2 runs (96 to 101 atoms): 276 to 356 s each on 16 vCPUs (AMD EPYC).", "optB88-vdW single point on a slab in our DFT code, with a search for lower electronic states, 2 runs (96 to 101 atoms): 70 to 242 s each on 16 vCPUs (AMD EPYC, Intel Xeon).", "RPBE single point on a slab in our DFT code, with a search for lower electronic states, 2 runs (96 to 101 atoms): 52 to 75 s each on 16 vCPUs (AMD EPYC).", "searches for saddles and their ends with a learned potential, and not DFT (101 atoms): 12 s on one shared H100.", "rev-vdW-DF2 force constants of an adsorbate by finite differences in our DFT code (101 atoms): 749 s on 16 vCPUs (AMD EPYC)."]}